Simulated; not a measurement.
{"formula": "Sr2RhAl2", "space_group": "R-3m", "property": "plasma frequency and Fermi velocity", "method": {"name": "r²SCAN", "program": "The DFT code and BoltzTraP2 26.3.1", "known_error": "In our tests on 28 metals, its plasma frequencies missed the measured ones by 13% in the median and were mostly too high, most of all in the magnets Fe and FeSn, at 1.7 and 2.6 times the measured."}, "notes": ["BoltzTraP2 interpolated the bands from 1403 irreducible k-points. The sums over the Fermi surface are at 300 K, without spin–orbit coupling. The plasma frequency is Drude's, unscreened. All electrons are taken to have one mean free path λ, which isn't calculated. Correlations that make electrons heavier are left out.", "These are the figures of the magnetic order that is given, and can change much with that order.", "The remaining notes are on the crystal's structure and ground state.", "r²SCAN can give a metal moments that are too large, or that the real one lacks, and can choose the wrong order."], "structure": {"cell": {"a": 4.287, "c": 28.611}, "sites": [["Sr", "6c", 0, 0, 0.4303], ["Rh", "3a", 0, 0, 0], ["Al", "6c", 0, 0, 0.3156]], "relaxed_in": "r²SCAN", "starting_structure": "a calculated one from the Alexandria database"}, "values": {"plasma_frequency_eV": 3.28, "rms_fermi_velocity_1e5_m_per_s": 5.87, "resistivity_times_mean_free_path_1e-16_ohm_m2": 31.4, "lowest_plasma_frequency_eV": 0.82, "highest_plasma_frequency_eV": 3.97, "resistivity_times_mean_free_path_along_best_axis_1e-16_ohm_m2": 22.1, "resistivity_times_mean_free_path_along_worst_axis_1e-16_ohm_m2": 198}, "ground_state": {"method": "r²SCAN", "program": "dft", "energy_above_hull_meV_per_atom": 75, "magnetic_order": "antiferromagnetic"}, "notes_on_the_results": {"notes": ["The plasma frequency is 3.97 eV in the ab plane and 0.82 along c, with a root mean square of 3.28. On their own k-mesh, these sums have 0.36 states per eV and atom at the Fermi level.", "The resistivity times λ is 22.1 × 10⁻¹⁶ Ω m² in the ab plane and 198 along c, with a harmonic mean of 31.4."]}, "run_times": {"this_property": ["r²SCAN single point with band energies, 10 runs (10 atoms, 361 k-points, spin-polarised): from 12 s (bands at 72 k-points) to 68 s (bands at 702 k-points) on 16 vCPUs, summing to 5.6 min.", "BoltzTraP2, band interpolation and Boltzmann transport, 5 runs (10 atoms, 14 bands): from 9 s (32 irreducible k-points) to 20 s (1,403 irreducible k-points) on 4 vCPUs (Intel Xeon), summing to 68 s.", "Together these used 94 vCPU-minutes."]}}